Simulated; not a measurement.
{"formula": "Ag6SeSCl2", "space_group": "P1", "property": "band gap", "method": {"name": "HSE06, without phonons or spin–orbit coupling, but for the values that name the coupling", "program": "dft", "known_error": "In our tests on 80 compounds of Cu or Ag, HSE06 missed the measured gap by 0.35 eV on average, and was usually too narrow."}, "notes": ["HSE06's band edges were sought on its k-mesh, at points where the ground state's bands lie at or near their edges, and where its own levels pointed to a narrower gap. So a place that symmetry doesn't fix is usually taken from those bands, and is only rough.", "Coordinates of k are in the reciprocal axes of the conventional cell."], "values": {"band_gap_eV": 1.57, "gap_type": "indirect", "valence_top_at": "near k = (0.3, 0.64, 0.54)", "conduction_bottom_at": "Γ", "least_direct_gap_eV": 2.12, "least_direct_gap_at": "Γ", "band_gap_with_spin_orbit_eV": 1.55}, "structure": {"cell": {"a": 6.557, "b": 6.599, "c": 6.759, "alpha": 64.02, "beta": 60.9, "gamma": 60.89}, "sites": [["Ag", "1a", 0, 0, 0], ["Ag", "1a", -0.0041, 0.4703, 0.5655], ["Ag", "1a", 0.4055, 0.491, 0.0571], ["Ag", "1a", 0.5067, 0.6518, 0.5482], ["Ag", "1a", 0.5366, 0.9057, 0.876], ["Ag", "1a", 0.8885, 0.2427, 0.3445], ["Se", "1a", 0.212, 0.7883, 0.3096], ["S", "1a", 0.7095, 0.2337, 0.7813], ["Cl", "1a", 0.4797, 0.0869, 0.4593], ["Cl", "1a", 0.975, 0.5627, 0.9581]], "relaxed_in": "r²SCAN", "starting_structure": "a calculated one from the Alexandria database"}, "ground_state": {"method": "r²SCAN", "program": "dft", "energy_above_hull_meV_per_atom": 20, "band_gap_eV": 0.96, "magnetic_order": "none"}, "notes_on_the_results": {"notes": ["The gap with spin–orbit coupling is HSE06's, less the 0.02 eV that the coupling takes from the gap in r²SCAN on this structure."]}, "run_times": {"this_property": ["HSE06 single point with band energies (10 atoms, 4×4×4 k-mesh, bands at 2 k-points): 36 s on 16 vCPUs (AMD EPYC).", "r²SCAN+SOC single point with band energies (10 atoms, 4×4×4 k-mesh, with a search for the band edges over many further k-points): 60 s on 16 vCPUs (Intel Xeon).", "Together these used 26 vCPU-minutes.", "Of these, the runs added for a study of the band edges with spin–orbit coupling (methods run: r²SCAN+SOC) used 16 vCPU-minutes.", "A calculation may also rest on runs that weren't added for it."]}}